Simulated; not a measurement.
{"formula": "V2NiPd6", "space_group": "Fmmm", "property": "Bader charges", "method": {"name": "r²SCAN, with Bader's analysis of the density", "program": "our DFT code", "known_error": "In our tests on over 100 crystals, our DFT code's and VASP's mean charges of an element differed by 0.01 e in the median, and by about 0.3 e at most, in perchlorates, where our DFT code's match a calculation with all the electrons."}, "notes": ["Sites are numbered by element in the order of the structure's list, and are given only where an element's atoms differ by 0.05 e or more.", "A Bader charge is not an oxidation state: in a salt it's usually smaller, and in an alloy it also counts how the atoms share the space.", "Our own script averages the atoms' charges, and gives any maximum of the density on a bond between two like atoms of a non-metal or metalloid to those atoms.", "Electrons between the atoms, as in an electride, count as an atom's unless the density has a maximum there.", "The remaining notes are on the crystal's structure and ground state.", "r²SCAN can give a metal moments that are too large, or that the real one lacks, and can choose the wrong order."], "caution": "The crystal's structure or ground state is in some doubt; see the notes after the results.", "structure": {"cell": {"a": 3.894, "b": 11.24, "c": 11.597}, "sites": [["V", "8i", 0, 0, 0.3418], ["Ni", "4a", 0, 0, 0], ["Pd", "8h", 0, 0.3402, 0], ["Pd", "16m", 0, 0.1553, 0.1674]], "relaxed_in": "r²SCAN", "starting_structure": "a calculated one from the Alexandria database"}, "values": {"mean_charges_e": {"V": 1.23, "Ni": -0.02, "Pd": -0.41}, "charges_of_unlike_sites_e": {"Pd1": -0.36, "Pd2": -0.43}, "mean_basin_volumes_Å3": {"V": 9.7, "Ni": 11.4, "Pd": 16.0}}, "ground_state": {"method": "r²SCAN", "program": "our DFT code", "energy_above_hull_meV_per_atom": 9, "magnetic_order": "ferrimagnetic", "kind_of_order_is_decided_in_this_method": false}, "notes_on_the_results": {"notes": ["The remaining notes are on the crystal's structure and ground state.", "The magnetic order is undecided, since the lowest states are too close to rank with confidence."]}, "run_times": {"this_property": ["Our DFT code, r²SCAN single point with Bader charges (9 atoms, 648 k-points, spin-polarised): 55 s on 16 vCPUs (AMD EPYC)."]}}